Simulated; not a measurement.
{"material": "AlN with In on 4.17% of the cation sites, stress-free", "series": ["AlN with 2 X on cation sites, in a cell of 48 formula units, stress-free: the element X changes", "Wurtzites with 2 In on cation sites, in a cell of 48 formula units, stress-free: the host changes", "AlN with n In on cation sites, in a cell of 48 formula units, stress-free: the number n changes"], "method": "Plane-wave PAW DFT in our DFT code, with static nuclei, in a neutral periodic cell of 48 formula units, Al46In2N48. Structures were searched with the learned potential PET-MAD, which also proposed the steps, and relaxed on r²SCAN+rVV10's forces at the k-point (¼, ¼, ¼). Values in r²SCAN, PBEsol and LDA are each relaxed again in that functional, on its own lattice, and HSE06's are single points on the r²SCAN+rVV10 structures. Energies, gaps and charges are taken on four k-points that include Γ, after a search for lower electronic states, which also tries spin in the main method, and in the others if the gap is narrow. A gap is between the last filled and the first empty level there, a defect's included. The smooth cutoff is centred at 570 eV, or 510 eV in HSE06. The cell's size and c/a are free, and it keeps its hexagonal shape. The cations are in one fixed quasi-random arrangement. Coordinations are Hoppe's effective ones, with their weighted bond lengths. The dopants' and vacancies' sites aren't searched again in the reversed state, so it can differ in energy. Uniform reversal is a climbing elastic band on which the columns of atoms along c are held in step. The atoms are otherwise free. A barrier is its top over the starting state. That top wasn't tested for a second unstable direction, so a lower way may lie beside it. The polarisation is half the charge that a reversal moves along c, by Berry phases. Those phases, and the images' and the reversed state's energies, are at (¼, ¼, ¼). The steepest slope is the field along c at which the band's own path would run downhill throughout. Nothing is relaxed in a field, so it only estimates the intrinsic coercive field. Real films switch by nuclei and moving walls, at lower fields. The free path holds no atoms, and its barrier depends on the cell's size. It was searched with PET-MAD, on which its way between the saddles rests. The other methods have only the saddle that is highest in the main one.", "known_errors": ["The checks against measurements give mean differences, for r²SCAN+rVV10 unless another method is named. Our marks were set beforehand. A value's is in brackets, and changes between compositions or stresses have to be within 50% of their size, with 80% going the right way.", "The polarisation, against the remanent one of AlScN, AlBN, AlYN, AlGdN, GaScN and ZnMgO films: 7% off on 15 values (mark 10%); the changes are 37% off; 6 of 6 go the right way. This met our marks.", "The steepest slope of a uniform reversal's energy against its polarisation, in stress-free cells, against alloy films' coercive fields: 4.0 times as large on 9 values (mark 50%). This missed our marks. In clamped AlScN it's 6 times. Films switch by nuclei and moving walls.", "That slope's relative changes, against those of coercive fields: the changes are 39% off; 12 of 14 go the right way. This met our marks.", "Barriers have no measured values. Other dopants weren't checked, nor the effects of vacancies.", "VASP's r²SCAN+rVV10 differs by 1% on 6 barriers (of 228 meV per formula unit on average).", "In undoped crystals, on 24 barriers (of 409 meV per formula unit on average), the differences from the RPA are 3% for r²SCAN+rVV10, 4% for r²SCAN, 8% for PBEsol, 4% for LDA and 2% for HSE06.", "The free path is searched twice, the second time harder, and the lower sound one is kept. ", "Our DFT code warns that the Berry phases' mesh is coarse, but 2×2×4 k-points changed 7 polarisations by 0.2% at most.", "Another quasi-random arrangement of the dopants changed 12 uniform barriers by 4% on average, and 19 meV per formula unit at most."], "starting_state": {"r²SCAN+rVV10": {"a_A": 3.121, "c_A": 5.006, "c_over_a": 1.604, "mean_u": 0.3813, "least_and_most_buckling_of_a_column_A": [0.48, 0.62], "volume_per_cation_site_A3": 21.11, "by_element": {"Al": {"coordination": 4.0, "bond_A": 1.892, "bader_charge_e": 2.5}, "In": {"coordination": 4.0, "bond_A": 2.102, "bader_charge_e": 1.55}, "N": {"coordination": 3.9, "bond_A": 1.896, "bader_charge_e": -2.46}}}, "gap_eV": {"r²SCAN+rVV10": 4.42, "HSE06": 5.19}}, "uniform_reversal": {"by the layered hexagonal structure": {"motion": "Each buckled layer flattens, and buckles the other way.", "barrier_meV_per_formula_unit": {"r²SCAN+rVV10": 249.4, "r²SCAN": 258.4, "PBEsol": 217.0, "LDA": 217.3, "HSE06": 247.4}, "polarisation_uC_per_cm2": {"r²SCAN+rVV10": 133.9, "r²SCAN": 133.6, "PBEsol": 132.9, "LDA": 135.1}, "steepest_slope_as_a_field_there_and_back_MV_per_cm": {"r²SCAN+rVV10": [33.1, 33.1], "r²SCAN": [33.8, 33.8], "PBEsol": [29.1, 29.1], "LDA": [29.8, 29.8]}, "reversed_state's_energy_meV_per_formula_unit": {"r²SCAN+rVV10": 0.0, "r²SCAN": 0.0, "PBEsol": 0.0, "LDA": 0.0}, "r²SCAN+rVV10": {"anions'_mean_travel_against_the_cations_A": 1.189, "effective_charge_of_an_anion_over_that_travel_e": -2.97, "images": {"charge_switched_uC_per_cm2": [0.0, 8.3, 21.6, 41.2, 69.4, 106.3, 134.2, 161.5, 198.5, 226.6, 246.4, 259.5, 267.8], "energy_meV_per_formula_unit": [0.0, 19.3, 75.4, 153.6, 224.1, 249.6, 246.8, 249.6, 224.2, 153.7, 74.9, 19.3, 0.0], "largest_force_left_eV_per_A": 0.04}}, "top": {"r²SCAN+rVV10": {"a_A": 3.289, "c_A": 4.254, "c_over_a": 1.293, "mean_u": 0.4772, "least_and_most_buckling_of_a_column_A": [0.08, 0.1], "volume_per_cation_site_A3": 19.93, "by_element": {"Al": {"coordination": 4.4, "bond_A": 1.935, "bader_charge_e": 2.52}, "In": {"coordination": 4.7, "bond_A": 2.123, "bader_charge_e": 1.66}, "N": {"coordination": 4.4, "bond_A": 1.939, "bader_charge_e": -2.49}}}, "gap_eV": {"r²SCAN+rVV10": 3.58, "HSE06": 4.33}}}}, "lowest_free_path_found": {"search": "PET-MAD relaxed 10 paths, towards 1 reversed state. The one that was kept, by its r²SCAN+rVV10 top, began as the route by the layered hexagonal structure, taken by single columns. It has 21 high summits in PET-MAD, of which r²SCAN+rVV10 refined 1.", "barrier_meV_per_formula_unit": {"r²SCAN+rVV10": 89.5, "r²SCAN": 85.7, "PBEsol": 87.7, "LDA": 91.3, "HSE06": 86.5}, "r²SCAN+rVV10": {"barrier_eV_per_cell": 4.3, "barrier_over_the_lowest_uniform_one": 0.36, "columns_at_the_top": {"under a fifth of the way": 7, "on their way": 1, "over four fifths of the way": 16}}, "top": {"r²SCAN+rVV10": {"a_A": 3.13, "c_A": 5.078, "c_over_a": 1.622, "mean_u": 0.5457, "least_and_most_buckling_of_a_column_A": [-0.65, 0.66], "volume_per_cation_site_A3": 21.54, "by_element": {"Al": {"coordination": 3.9, "bond_A": 1.887, "bader_charge_e": 2.5}, "In": {"coordination": 4.0, "bond_A": 2.108, "bader_charge_e": 1.55}, "N": {"coordination": 3.9, "bond_A": 1.89, "bader_charge_e": -2.46}}}, "gap_eV": {"r²SCAN+rVV10": 3.98, "HSE06": 4.73}}}, "changes": {"from": "AlN, stress-free", "the barrier to uniform reversal by the layered hexagonal structure, in meV per formula unit": {"r²SCAN+rVV10": 23.2, "r²SCAN": 23.6, "PBEsol": 22.5, "LDA": 23.2, "HSE06": 23.8, "methods_agree_on_the_sign": "yes"}, "the barrier on the lowest free path found, in meV per formula unit": {"r²SCAN+rVV10": -5.5, "r²SCAN": -5.7, "PBEsol": -4.8, "LDA": -4.7, "HSE06": -5.5, "methods_agree_on_the_sign": "yes"}, "the polarisation that reverses by the layered hexagonal structure, in μC/cm²": {"r²SCAN+rVV10": -1.1, "r²SCAN": -1.1, "PBEsol": -0.9, "LDA": -0.9, "methods_agree_on_the_sign": "yes"}}, "r²SCAN+rVV10_structure_at_the_top_by_the_layered_hexagonal_structure": {"cell_A": [[9.868, 0.0, 0.0], [0.0, 11.395, 0.0], [0.0, 0.0, 8.508]], "fractional_positions": {"Al": "0.9993 0.0016 0.9753; 0.1649 0.2522 0.9755; 0.0013 0.1671 0.2258; 0.1658 0.4180 0.2252; 0.9980 0.0006 0.4767; 0.1646 0.2544 0.4764; 0.0007 0.1671 0.7261; 0.1664 0.4178 0.7268; 0.9993 0.4996 0.9750; 0.1661 0.7471 0.9751; 0.0022 0.6658 0.2260; 0.1629 0.9141 0.2190; 0.9988 0.4995 0.4770; 0.1643 0.7466 0.4769; 0.0004 0.6654 0.7262; 0.1638 0.9147 0.7328; 0.3325 0.0010 0.9766; 0.5009 0.2507 0.9755; 0.3319 0.1709 0.2200; 0.4988 0.4139 0.2257; 0.5017 0.2526 0.4765; 0.3325 0.1703 0.7319; 0.4986 0.4160 0.7264; 0.3332 0.4996 0.9758; 0.4970 0.7498 0.9692; 0.3303 0.6660 0.2260; 0.5009 0.9181 0.2193; 0.3332 0.4995 0.4760; 0.4997 0.7482 0.4831; 0.3317 0.6653 0.7260; 0.5023 0.9172 0.7326; 0.6682 0.0013 0.9752; 0.8342 0.2490 0.9760; 0.6668 0.1669 0.2249; 0.8354 0.4126 0.2258; 0.6696 0.0005 0.4768; 0.8336 0.2485 0.4759; 0.6668 0.1671 0.7269; 0.8352 0.4141 0.7263; 0.6675 0.4958 0.9695; 0.8368 0.7522 0.9702; 0.8357 0.9207 0.2254; 0.6681 0.4964 0.4829; 0.8364 0.7523 0.4822; 0.6680 0.6659 0.7276; 0.8340 0.9188 0.7267", "In": "0.3322 0.0006 0.4749; 0.6675 0.6660 0.2253", "N": "0.0002 0.0029 0.2125; 0.1645 0.2524 0.2127; 0.0014 0.1668 0.4657; 0.1652 0.4191 0.4639; 0.0011 0.0011 0.7164; 0.1659 0.2518 0.7162; 0.0004 0.1674 0.9633; 0.1664 0.4182 0.9651; 0.9985 0.4999 0.2143; 0.1664 0.7471 0.2129; 0.9986 0.6645 0.4668; 0.1511 0.9080 0.4601; 0.9998 0.4992 0.7148; 0.1663 0.7493 0.7159; 0.0001 0.6649 0.9622; 0.1642 0.9145 0.9681; 0.3316 0.0020 0.2035; 0.5006 0.2493 0.2128; 0.3326 0.1831 0.4616; 0.5009 0.4179 0.4664; 0.3320 0.0008 0.7297; 0.5005 0.2496 0.7161; 0.3323 0.1699 0.9666; 0.4981 0.4164 0.9626; 0.3339 0.4996 0.2158; 0.4848 0.7560 0.2089; 0.3331 0.6663 0.4673; 0.5151 0.9093 0.4626; 0.3328 0.4991 0.7133; 0.4980 0.7505 0.7197; 0.3317 0.6645 0.9617; 0.5020 0.9177 0.9654; 0.6681 0.0010 0.2127; 0.8348 0.2477 0.2155; 0.6661 0.1667 0.4643; 0.8341 0.4149 0.4664; 0.6670 0.0014 0.7163; 0.8336 0.2483 0.7135; 0.6673 0.1677 0.9647; 0.8355 0.4142 0.9627; 0.6675 0.4838 0.2103; 0.8489 0.7588 0.2118; 0.6684 0.6647 0.4807; 0.8337 0.9182 0.4668; 0.6675 0.4966 0.7184; 0.8358 0.7520 0.7170; 0.6680 0.6659 0.9536; 0.8337 0.9187 0.9623"}}, "run_times": ["one route's r²SCAN+rVV10 relaxations and elastic bands in our DFT code, with starts and steps from PET-MAD (96 atoms): 703 s on 4 vCPUs (AMD EPYC).", "a search for paths with PET-MAD, and its r²SCAN+rVV10 saddles in our DFT code (96 atoms): 2,333 s on 8 vCPUs (AMD EPYC).", "a search for paths with PET-MAD, and its r²SCAN+rVV10 saddles in our DFT code (96 atoms): 3,681 s on 16 vCPUs (AMD EPYC).", "r²SCAN+rVV10 single points in our DFT code, with a search for lower electronic states and Bader charges (96 atoms): 190 s on 16 vCPUs (AMD EPYC).", "the phases, bands and saddle relaxed again in r²SCAN, in our DFT code, with steps from PET-MAD (96 atoms): 374 s on 8 vCPUs (AMD EPYC).", "r²SCAN single points in our DFT code, with a search for lower electronic states (96 atoms): 40 s on 16 vCPUs (AMD EPYC).", "the phases, bands and saddle relaxed again in PBEsol, in our DFT code, with steps from PET-MAD (96 atoms): 354 s on 8 vCPUs (AMD EPYC).", "PBEsol single points in our DFT code, with a search for lower electronic states (96 atoms): 36 s on 16 vCPUs (AMD EPYC).", "the phases, bands and saddle relaxed again in LDA, in our DFT code, with steps from PET-MAD (96 atoms): 348 s on 8 vCPUs (AMD EPYC).", "LDA single points in our DFT code, with a search for lower electronic states (96 atoms): 22 s on 16 vCPUs (AMD EPYC).", "HSE06 single points in our DFT code, with a search for lower electronic states (96 atoms): 33 s on one H200.", "r²SCAN+rVV10 single points in our DFT code, with a search for lower electronic states and Berry phases (96 atoms): 91 s on 8 vCPUs (AMD EPYC).", "r²SCAN single points in our DFT code, with a search for lower electronic states and Berry phases (96 atoms): 75 s on 16 vCPUs (AMD EPYC).", "PBEsol single points in our DFT code, with a search for lower electronic states and Berry phases (96 atoms): 53 s on 16 vCPUs (AMD EPYC).", "LDA single points in our DFT code, with a search for lower electronic states and Berry phases (96 atoms): 49 s on 16 vCPUs (AMD EPYC)."]}